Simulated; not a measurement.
{"formula": "Rb2AgEuF6", "space_group": "P-1", "property": "Mössbauer parameters", "of": {"nucleus": "151Eu"}, "method": {"name": "r²SCAN", "program": "dft", "known_error": "In our tests its isomer shifts missed 26 measured ones by 1.3 mm/s on average, of a range of 14."}, "notes": ["The parameters are for atoms at rest. Velocities are for the γ ray of 21.54 keV. The coupling is eQVzz, for the ground level's tabulated quadrupole moment Q of +903 mb (Stone, IAEA, INDC(NDS)-0833, 2021).", "The isomer shift is against EuF₃, from the density at the nucleus by a straight line that is fitted to the measured shifts of 26 sites. It spreads the shifts of Eu(II) about half as widely again as they are measured. For Eu(III) it has held only in oxides and a fluoride. Beside Cl and Br, r²SCAN left that ion partly divalent, and its shift 4 mm/s too low. We haven't compared this nucleus's calculated couplings with measured ones.", "Spin–orbit coupling is left out, which can move the gradients at and beside Eu. In our tests it moved some heavy elements' by next to nothing, and Bi's in Bi₂Se₃ by over half.", "The gradients are those of the magnetic state, whose order, uneven filling of the orbitals or slight distortion can give a site a gradient or an asymmetry that the structure's symmetry forbids.", "The line was fitted to shifts from −13.6 to +0.8 mm/s, so one outside that range may be further off.", "The remaining notes are on the crystal's structure and ground state.", "r²SCAN puts Eu's filled 4f levels too high, which narrows the gap of a compound of divalent Eu or closes it, and its volume can be 5% too small. It also binds trivalent Eu too weakly, by about 0.6 eV for each Eu atom beyond its usual error, in our test against measurement.", "Beside the open 4f shell of trivalent Ce, Eu or Yb, the gap in r²SCAN usually opens at the 4f levels, and was 4 to 8 times too narrow in our tests on five oxides.", "r²SCAN can choose the wrong magnetic order, or give one to a crystal that really has none."], "caution": "The crystal's structure or ground state is in some doubt; see the notes after the results.", "structure": {"cell": {"a": 6.357, "b": 6.366, "c": 6.378, "alpha": 61.39, "beta": 61, "gamma": 62.03}, "sites": [["Rb", "2i", 0.2553, 0.2381, 0.2421], ["Ag", "1a", 0, 0, 0], ["Eu", "1h", 0.5, 0.5, 0.5], ["F", "2i", 0.1795, 0.3417, 0.7663], ["F", "2i", 0.3047, 0.8004, 0.6788], ["F", "2i", 0.3057, 0.7653, 0.2141]], "relaxed_in": "r²SCAN", "starting_structure": "a calculated one, made by putting other elements into a structure from the Materials Project or the Crystallography Open Database and relaxing it with the learned potential PET-OMat"}, "values": {"sites": {"Eu": {"isomer_shift_mm_per_s": 0.9, "quadrupole_coupling_mm_per_s": null}}}, "ground_state": {"method": "r²SCAN", "program": "dft", "energy_above_hull_meV_per_atom": 52, "magnetic_order": "ferromagnetic", "kind_of_order_is_decided_in_this_method": false}, "notes_on_the_results": {"notes": ["At Eu the calculation gives a quadrupole coupling eQVzz of +7.63 mm/s, from Vzz = +6.07 at 47° to its shortest bond (to F) and η = 0.25, with Vzz in 10²¹ V/m².", "No quadrupole coupling is given as a value, since the f shell isn't half full, and this calculation can't be relied on for which of its orbitals are filled.", "No hyperfine field is given, since in our tests at Eu and Gd its contact part was 3 to 8 times the whole measured field.", "The remaining notes are on the crystal's structure and ground state.", "The crystal's relaxation began in space group I4/m with 10 atoms in the primitive cell, and didn't keep that symmetry.", "Its Eu has a moment of about 6 μB, which marks it as trivalent, or nearly so. The real trivalent ion has no moment in its ground state, since its orbital moment, which is left out here, cancels its spin. r²SCAN also puts its one empty majority-spin 4f level at or just above the Fermi level, which closes any real gap or makes it far too narrow.", "The magnetic order is undecided, since the lowest states are too close to rank with confidence.", "The gap depends on the order: in r²SCAN and on the same k-points, another state, with opposed spins and no net moment, has a gap that is 0.12 eV wider."]}, "run_times": {"this_property": ["r²SCAN single point with electric field gradients (20 atoms, 108 k-points, spin-polarised): 51 s on 16 vCPUs (AMD EPYC)."]}}